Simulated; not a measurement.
{"formula": "LaYCu2Ga2", "space_group": "P-3m1", "property": "optical response and colour of a metal", "method": {"name": "r²SCAN", "program": "dft", "known_error": "In our tests on 21 metals, its reflectance near 633 nm missed the measured one by 4 percentage points in the median, but by 19 to 28 in copper, TiN and AuAl₂, and in an earlier test by 38 in VN."}, "notes": ["The spectrum is that of independent particles, without local fields or spin–orbit coupling. The free electrons' damping isn't calculated, but taken as 0.1 eV. The transitions between bands are smeared by 0.1 eV, and their lifetimes, which would smooth peaks and dips, are left out.", "A reflectance is a flat surface's at normal incidence, and the colour is that of its mirror reflection in daylight. They and ε are means over polarisations. The film is free-standing and has that mean ε, and the sunlight is AM1.5G. The sphere is far smaller than the wavelength, and a value for a range is a mean over photon energy.", "r²SCAN puts the filled d bands of Cu too high, so any transitions from them begin too low, in a true metal by some tenths of an eV. r²SCAN misplaces the f levels of La, so the transitions from or to them are unreliable.", "The lowest plasmon is taken as the first energy at which ε₁ rises through zero with an ε₂ under 2, or under 5 if that zero is sharp. The strongest peak of energy loss can lie far higher. Over 8 eV ε₁ often grazes zero, so the plasmon can be many eV wide, and another zero could have counted. Its energy hasn't been tested against measurement."], "values": {"unscreened_plasma_energy_of_free_electrons_eV": 3.52, "least_unscreened_plasma_energy_over_polarisations_eV": 3.46, "polarisation_of_plasmon_and_onset": "none, as they are those of the mean ε", "lowest_plasmon_eV": 13.03, "interband_onset_eV": null, "reflectance_percent": {"450 nm": 41, "550 nm": 45, "633 nm": 54, "650 nm": 56}, "permittivity_at_633_nm": {"ε1": -5.0, "ε2": 12}, "interband_ε2": {"0.5 eV": 63, "0.75 eV": 43, "1 eV": 25, "1.25 eV": 23, "1.5 eV": 23, "2 eV": 11, "3 eV": 7.9, "5 eV": 8.8}, "plasmonic_quality_−ε1/ε2_at_633_nm": 0.42, "colour_CIELAB": {"L*": 74, "a*": 1, "b*": 6, "C*": 6}, "sunlight_absorbed_by_an_opaque_piece_percent": 44, "daylight_through_a_10_nm_film_percent": 38, "width_of_hyperbolic_range_eV": 0.0, "absorption_of_a_small_sphere_in_water_um2_per_um3": {"400 to 700 nm": 24, "700 to 1350 nm": 6.7}, "mean_interband_ε2_from_800_to_2500_nm": 33}, "structure": {"cell": {"a": 4.381, "c": 7.47}, "sites": [["La", "1a", 0, 0, 0], ["Y", "1b", 0, 0, 0.5], ["Cu", "2d", "1/3", "2/3", 0.2913], ["Ga", "2d", "1/3", "2/3", 0.7188]], "relaxed_in": "r²SCAN", "starting_structure": "a calculated one from the Alexandria database"}, "ground_state": {"method": "r²SCAN", "program": "dft", "energy_above_hull_meV_per_atom": 15, "magnetic_order": "none"}, "notes_on_the_results": {"notes": ["The mean ε₁ first rises through zero at 2.85 eV, but with an ε₂ of 8.0 that is too damped to count as a plasmon. The lowest zero that is sharp, or has little loss, is the plasmon at 13.03 eV.", "Up to 8 eV, the mean ε₂ of the transitions between bands has a local peak of 11 at 4.0 eV. It is already over 1 at 0.3 eV, the lowest energy that is looked at, so no onset is given. A clear window, in which it stays under 1 just above the plasmon, is looked for only where the plasmon lies under 5 eV.", "At 633 nm, by axis, ε is −3.1 + 9.9i across c and −8.8 + 16i along c. Depending on the polarisation, it reflects 50% across c and 63% along c, a contrast of 13 points.", "The absorption of a small sphere of it in water has no strong, clear peak between 0.5 and 5 eV, but rises to 62 μm² per μm³ by 5 eV. The sphere's plasmon needs ε₁ near −3.5 and a small ε₂.", "From 3.87 eV to 4.82 eV, ε₁ is negative for one polarisation and positive for another, and that is the widest of several such stretches. But to count as hyperbolic it has to be larger in size than ε₂ in both, and no such range is 0.05 eV wide. Within that stretch it comes nearest at 4.43 eV, where ε is 3.0 + 11i across c and −2.3 + 8.1i along c."]}, "run_times": {"this_property": ["r²SCAN single point with independent-particle optics (6 atoms, 576 k-points, 97 bands, k·p interpolation between the k-points): 61 s on 4 vCPUs (AMD EPYC)."]}}